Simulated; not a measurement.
{"formula": "C14H15N3OS2", "space_group": "P-1", "property": "effective masses", "method": {"name": "r²SCAN+rVV10 without spin–orbit coupling or phonons, as the bare bands' conductivity masses, averaged over each edge's carriers at 300 K", "program": "The DFT code and BoltzTraP2 26.3.1"}, "notes": ["A carrier's mass is the harmonic mean over directions.", "The distance to the next band is the least at one k-point, among the states within 0.1 eV of the edge.", "A density-of-states mass gives the effective density of states at 300 K, and can lie under the conductivity mass where a band isn't parabolic.", "Values are capped at 50 mₑ. A heavier mass is only rough, and the interpolation's noise can make it far too light.", "Coordinates of k are in the reciprocal axes of the conventional cell.", "The remaining notes are on the crystal's structure and ground state.", "In a crystal of molecules, the gap in r²SCAN+rVV10 was typically 35 to 45% narrower than by G₀W₀ in our tests."], "values": {"electron_mass_mₑ": 4.7, "electron_masses_by_direction_mₑ": {"along a": 1.9, "at 16° from b": 11, "at 15° from the normal to the ab plane": 28}, "electron_density_of_states_mass_mₑ": 3.8, "effective_density_of_conduction_states_at_300_K_per_cm3": 1.8e+20, "conduction_bottom_at": "zone-boundary point k = (0, 0.5, 0)", "distance_to_the_next_conduction_band_eV": 0.05, "hole_mass_mₑ": 21, "hole_masses_by_direction_mₑ": {"at 5° from b": 10, "at 5° from the normal to the bc plane": 26, "at 3° from the normal to the ab plane": "over 50"}, "hole_density_of_states_mass_mₑ": 11, "effective_density_of_valence_states_at_300_K_per_cm3": 8.7e+20, "valence_top_at": "zone-boundary point k = (0, 0.5, 0)", "distance_to_the_next_valence_band_eV": 0.0}, "structure": {"cell": {"a": 4.478, "b": 12.277, "c": 13.276, "alpha": 66.5, "beta": 86.32, "gamma": 88.54}, "sites": [["C", "2i", 0.0406, 0.2871, 0.4105], ["C", "2i", 0.0535, 0.3551, 0.0963], ["C", "2i", 0.184, 0.7973, 0.7378], ["C", "2i", 0.1985, 0.1485, 0.1516], ["C", "2i", 0.1971, 0.7237, 0.1284], ["C", "2i", 0.209, 0.8457, 0.0619], ["C", "2i", 0.2684, 0.3652, 0.5317], ["C", "2i", 0.2631, 0.1508, 0.5838], ["C", "2i", 0.3293, 0.1775, 0.6828], ["C", "2i", 0.3787, 0.6445, 0.1033], ["C", "2i", 0.4098, 0.1918, 0.0567], ["C", "2i", 0.4032, 0.8874, 0.9696], ["C", "2i", 0.4209, 0.3145, 0.9896], ["C", "2i", 0.4575, 0.3032, 0.63], ["H", "2i", 0.0989, 0.584, 0.8859], ["H", "2i", 0.0684, 0.4061, 0.5535], ["H", "2i", 0.0428, 0.6904, 0.2005], ["H", "2i", 0.0674, 0.9071, 0.0834], ["H", "2i", 0.078, 0.0884, 0.6017], ["H", "2i", 0.1198, 0.1751, 0.7307], ["H", "2i", 0.3285, 0.7221, 0.7445], ["H", "2i", 0.3128, 0.8735, 0.7331], ["H", "2i", 0.3097, 0.7003, 0.3985], ["H", "2i", 0.3875, 0.433, 0.4612], ["H", "2i", 0.3699, 0.5501, 0.1542], ["H", "2i", 0.45, 0.3496, 0.6851], ["H", "2i", 0.4163, 0.981, 0.9167], ["H", "2i", 0.4599, 0.1161, 0.5527], ["H", "2i", 0.4827, 0.1125, 0.7356], ["O", "2i", 0.1624, 0.0442, 0.2155], ["N", "2i", 0.0286, 0.2378, 0.1676], ["N", "2i", 0.1821, 0.2682, 0.5011], ["N", "2i", 0.2381, 0.3952, 0.0113], ["S", "2i", -0.0071, 0.1524, 0.3917], ["S", "2i", 0.0781, 0.5798, 0.6741]], "relaxed_in": "r²SCAN+rVV10", "starting_structure": "a measured one from the Crystallography Open Database"}, "ground_state": {"method": "r²SCAN+rVV10", "program": "dft", "energy_above_hull_meV_per_atom": 184, "magnetic_order": "none"}, "notes_on_the_results": {"notes": ["Holes, whose edge lies at the zone-boundary point k = (0, 0.5, 0): 10.1 mₑ at 5° from b, 25.5 at 5° from the normal to the bc plane and 130 at 3° from the normal to the ab plane, with a harmonic mean of 20.6. Their density-of-states mass, with all bands and valleys, is 10.7 mₑ. At the edge's own wavevector, the next band lies 0.06 eV lower. Among the states within 0.1 eV of the edge, that vertical distance falls to zero.", "The remaining notes are on the crystal's structure and ground state.", "Its volume ends 6% smaller than in the measured structure from which it began. The calculation leaves out thermal and zero-point expansion."], "on_the_method": {"known_error": "We have no test on crystals of molecules or on bands as narrow as its electrons' and holes', whose masses depend strongly on the functional, and whose real carriers often hop as small polarons."}}, "run_times": {"this_property": ["r²SCAN+rVV10 single point with band energies, 4 runs (70 atoms, 16 k-points): from 28 s (bands at 256 k-points) to 67 s (bands at 320 k-points) on 16 vCPUs, summing to 3.0 min.", "BoltzTraP2, band interpolation and Boltzmann transport (70 atoms, 9 bands, 278 irreducible k-points): 4 s on 4 vCPUs (AMD EPYC).", "Together these used 48 vCPU-minutes."]}}